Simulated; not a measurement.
{"formula": "Zr3Pd2CuAl3", "space_group": "P-62m", "property": "Bader charges", "method": {"name": "r²SCAN, with Bader's analysis of the density", "program": "our DFT code", "known_error": "In our tests on over 100 crystals, our DFT code's and VASP's mean charges of an element differed by 0.01 e in the median, and by about 0.3 e at most, in perchlorates, where our DFT code's match a calculation with all the electrons."}, "notes": ["A Bader charge is not an oxidation state: in a salt it's usually smaller, and in an alloy it also counts how the atoms share the space.", "Our own script averages the atoms' charges, and gives any maximum of the density on a bond between two like atoms of a non-metal or metalloid to those atoms.", "Electrons between the atoms, as in an electride, count as an atom's unless the density has a maximum there."], "structure": {"cell": {"a": 7.084, "c": 3.586}, "sites": [["Zr", "3f", 0.3996, 0, 0], ["Pd", "2d", "1/3", "2/3", 0.5], ["Cu", "1a", 0, 0, 0], ["Al", "3g", 0.7537, 0, 0.5]], "relaxed_in": "r²SCAN", "starting_structure": "a calculated one from the Alexandria database"}, "values": {"mean_charges_e": {"Zr": 1.58, "Pd": -2.29, "Cu": -2.59, "Al": 0.81}, "mean_basin_volumes_Å3": {"Zr": 14.6, "Pd": 25.6, "Cu": 23.7, "Al": 12.4}}, "ground_state": {"method": "r²SCAN", "program": "our DFT code", "energy_above_hull_meV_per_atom": 35, "magnetic_order": "none"}, "run_times": {"this_property": ["Our DFT code, r²SCAN single point with Bader charges (9 atoms, 686 k-points): 41 s on 4 vCPUs (AMD EPYC)."]}}